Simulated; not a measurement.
{"formula": "Sr8CuIn2", "space_group": "C2/m", "property": "plasma frequency and Fermi velocity", "method": {"name": "r²SCAN", "program": "The DFT code and BoltzTraP2 26.3.1", "known_error": "In our tests on 28 metals, its plasma frequencies missed the measured ones by 13% in the median and were mostly too high, most of all in the magnets Fe and FeSn, at 1.7 and 2.6 times the measured."}, "notes": ["BoltzTraP2 interpolated the bands from 384 irreducible k-points. The sums over the Fermi surface are at 300 K, without spin–orbit coupling. The plasma frequency is Drude's, unscreened. All electrons are taken to have one mean free path λ, which isn't calculated. Correlations that make electrons heavier are left out.", "These are the figures of the magnetic order that is given, and can change much with that order."], "structure": {"cell": {"a": 20.446, "b": 5.734, "c": 7.895, "beta": 107.83}, "sites": [["Sr", "4i", 0.0954, 0, 0.4368], ["Sr", "4i", 0.1591, 0, 0.9584], ["Sr", "4i", 0.2916, 0, 0.6949], ["Sr", "4i", 0.4722, 0, 0.2071], ["Cu", "2a", 0, 0, 0], ["In", "4i", 0.3178, 0, 0.2915]], "relaxed_in": "r²SCAN", "starting_structure": "a calculated one from the Alexandria database"}, "values": {"plasma_frequency_eV": 1.24, "rms_fermi_velocity_1e5_m_per_s": 1.94, "resistivity_times_mean_free_path_1e-16_ohm_m2": 68.0, "lowest_plasma_frequency_eV": 0.95, "highest_plasma_frequency_eV": 1.46, "resistivity_times_mean_free_path_along_best_axis_1e-16_ohm_m2": 54.0, "resistivity_times_mean_free_path_along_worst_axis_1e-16_ohm_m2": 109}, "ground_state": {"method": "r²SCAN", "program": "dft", "energy_above_hull_meV_per_atom": null, "magnetic_order": "antiferromagnetic"}, "notes_on_the_results": {"notes": ["The plasma frequency is 1.46 eV along b, 1.25 at 4° from a and 0.95 at 4° from the normal to the ab plane, with a root mean square of 1.24. On their own k-mesh, these sums have 0.63 states per eV and atom at the Fermi level.", "The resistivity times λ is 54.0 × 10⁻¹⁶ Ω m² along b, 61.1 at 2° from a and 109 at 2° from the normal to the ab plane, with a harmonic mean of 68.0.", "The remaining notes are on the crystal's structure and ground state.", "The spin density's absolute value adds up to 2.13 μB per formula unit, and the moments within atomic spheres, without their signs, to 0.26. Before it's relaxed, this state lies 6.1 meV per atom below the one without spin. Another pattern of the spins is too close in energy to rank, so the pattern is in doubt, and with it the bands near the Fermi level. DFT often gives a metal weak moments that the real one lacks, so this one's may not be real.", "The energy above the hull has no value, since the competing phases weren't searched for spins that no one atom holds, which could lower them too."]}, "run_times": {"this_property": ["r²SCAN single point with band energies, 2 runs (11 atoms, 240 k-points, spin-polarised): 13 min (bands at 58 k-points) and 15 min (bands at 152 k-points) on 4 vCPUs (Intel Xeon).", "r²SCAN single point with band energies, 3 runs (11 atoms, 240 k-points, spin-polarised): from 3.9 min to 6.0 min (both of those: bands at 320 k-points) on 16 vCPUs (Intel Xeon), summing to 15 min.", "BoltzTraP2, band interpolation and Boltzmann transport, 3 runs (11 atoms, 16 bands): from 3 s (152 irreducible k-points) to 5 s (384 irreducible k-points) on 4 vCPUs (AMD EPYC), summing to 12 s.", "Together these used 5.8 vCPU-hours."]}}